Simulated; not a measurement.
{"formula": "MnGeO4", "space_group": "Cmmm", "property": "lattice thermal conductivity", "of": {"temperature_K": 600}, "method": {"name": "the phonons' Boltzmann equation with three-phonon, four-phonon and isotope scattering but none by spins, and wave-like tunnelling between branches, on forces from r²SCAN+U", "program": "The DFT code, phono3py 4.13 and FourPhonon 1.3, with our own scripts for the force constants", "known_error": "In our test of r²SCAN near 300 K on 44 crystals that are bonded in three dimensions, it lay typically 13% above single crystals' measured values and 50% above polycrystals', and one in ten was off by a factor of 2. None of those was a metal or a magnet, or held hydrogen."}, "notes": ["The conductivity is a mean over directions, for the perfect lattice as it is at 0 K, whether or not that survives to this temperature.", "The force constants were fitted to the forces in 76 randomly displaced supercells, with Born charges found by perturbation theory with PBEsol+U, on the crystal as relaxed in that, with a U of 3.9 eV on Mn.", "The forces are those of the antiferromagnetic state that was calculated, at 0 K. Heat that the spins carry is left out, and so is their scattering of phonons. That scattering would lower the lattice's part, above all where the spins are disordered. In our test at 300 K, MnF₂, MnO and MnTe, and NiO and Fe₂O₃ with a U, came out at 0.7 to 1.4 times their measured conductivities, but Cr₂O₃ at 3.4 times.", "The strongest bonds set the cubic forces' share, which says little of a loosely held atom.", "The carriers' medians are weighted by the heat that each mode carries, and that of the free path needn't be the product of the other two. These medians follow whichever modes still carry the heat, so more scattering can raise them.", "Branches are counted from the lowest at each wavevector.", "The phonons' mesh has 1,666 wavevectors, and a listed mode's share of the heat is that of all its equivalent wavevectors together. The modes nearest Γ also stand for the longer waves that the mesh misses, so their shares, and those of the lowest frequencies, depend on the mesh.", "Tunnelling between branches is in the conductivity, and is left out of the shares of the heat and of the medians.", "The crystal is taken as perfectly ordered, and any mixing of its elements on one kind of site, as in a solid solution, would usually lower the conductivity, and greatly if their masses differ widely.", "An element's sites are numbered in the order in which the structure lists them.", "The heat capacity and the diffusivity too are the vibrations' alone.", "Wavevectors q are in the reciprocal axes of the conventional cell.", "The remaining notes are on the crystal's structure and ground state.", "In our tests on oxides, the gap in r²SCAN with a U missed measured ones by 0.5 eV on average, and was about as often too wide as too narrow.", "r²SCAN+U can choose the wrong magnetic order, or give one to a crystal that really has none."], "structure": {"cell": {"a": 6.216, "b": 6.245, "c": 2.875}, "sites": [["Mn", "2a", 0, 0, 0], ["Ge", "2c", 0.5, 0, 0.5], ["O", "4g", 0.3064, 0, 0], ["O", "4j", 0, 0.1948, 0.5]], "relaxed_in": "r²SCAN+U (U = 1.7 eV on Mn)", "starting_structure": "a guess, made by putting other elements into another crystal's structure, and relaxing or resizing it with learned potentials"}, "values": {"conductivity_W_per_m_K": 20, "conductivity_by_axis_W_per_m_K": {"a": 17, "b": 15, "c": 29}, "isotopically_pure_conductivity_W_per_m_K": 20, "conductivity_in_100_nm_grains_W_per_m_K": 14, "conductivity_by_axis_within_one_100_nm_grain_W_per_m_K": {"a": 12, "b": 10, "c": 20}, "frequency_below_which_heat_is_carried_in_100_nm_grains_cm-1": {"50%": 176, "90%": 387}, "percent_of_heat_by_the_lowest_three_branches_in_100_nm_grains": 61, "lattice_thermal_diffusivity_mm2_per_s": 5.1, "isochoric_heat_capacity_MJ_per_m3_K": 3.99, "heat_carriers": {"median_free_path_nm": 25, "median_speed_km_per_s": 4.7, "median_lifetime_ps": 4.8, "percent_of_heat_capacity_that_carries_half_the_heat": 1.7}, "frequency_below_which_heat_is_carried_cm-1": {"50%": 142, "90%": 339}, "percent_of_heat_by_frequency_cm-1": {"0 to 50": 11, "50 to 100": 24, "100 to 150": 19, "150 to 200": 14, "200 to 250": 10, "250 to 300": 8, "300 to 350": 5, "350 to 400": 3, "400 to 450": 2, "over 450": 4}, "percent_of_heat_by_branch": {"1": 28, "2": 20, "3": 24, "4": 8, "5": 5, "6": 3, "7 to 18": 12}, "modes_that_carry_the_most_heat": [{"branch": 3, "at": "q = (0, 0, 1/17)", "equivalent_wavevectors": 2, "frequency_cm-1": 67, "speed_km_per_s": 9.7, "lifetime_ps": 57, "percent_of_heat": 4.0}, {"branch": 1, "at": "q = (1/7, 0, 1/17)", "equivalent_wavevectors": 4, "frequency_cm-1": 46, "speed_km_per_s": 5.2, "lifetime_ps": 49, "percent_of_heat": 1.9}, {"branch": 3, "at": "q = (1/7, 1/7, 1/17)", "equivalent_wavevectors": 8, "frequency_cm-1": 109, "speed_km_per_s": 8.6, "lifetime_ps": 9.8, "percent_of_heat": 1.9}, {"branch": 2, "at": "q = (0, 0, 1/17)", "equivalent_wavevectors": 2, "frequency_cm-1": 39, "speed_km_per_s": 5.6, "lifetime_ps": 77, "percent_of_heat": 1.8}, {"branch": 2, "at": "q = (0, 1/7, 0)", "equivalent_wavevectors": 2, "frequency_cm-1": 42, "speed_km_per_s": 5.4, "lifetime_ps": 68, "percent_of_heat": 1.8}, {"branch": 3, "at": "q = (1/7, 0, 1/17)", "equivalent_wavevectors": 4, "frequency_cm-1": 94, "speed_km_per_s": 8.9, "lifetime_ps": 13, "percent_of_heat": 1.5}, {"branch": 3, "at": "q = (0, 1/7, 1/17)", "equivalent_wavevectors": 4, "frequency_cm-1": 99, "speed_km_per_s": 9.3, "lifetime_ps": 10, "percent_of_heat": 1.2}, {"branch": 1, "at": "q = (1/7, 1/7, 0)", "equivalent_wavevectors": 4, "frequency_cm-1": 57, "speed_km_per_s": 5.1, "lifetime_ps": 32, "percent_of_heat": 1.2}], "heat_capacity_weighted_anharmonic_linewidth_percent_of_frequency": 1.9, "cubic_forces_at_classical_thermal_displacements_percent_of_harmonic": 16, "four_phonon_percent_of_heat_carrying_phonons_scattering": 8, "tunnelling_percent_of_conductivity": 2}, "ground_state": {"method": "r²SCAN+U", "program": "dft", "energy_above_hull_meV_per_atom": 0, "magnetic_order": "antiferromagnetic"}, "notes_on_the_results": {"notes": ["The conductivity would be 8% higher without four-phonon scattering, and unchanged in the relaxation-time approximation.", "Our own correction for the longest sound waves, which phono3py's mesh samples poorly, gives 10% of the conductivity.", "The grains' walls are taken to scatter every phonon. The conductivity in grains includes 0.49 W/(m K) of tunnelling, which was calculated again with the walls' scattering added to the modes' widths. The values by axis within one grain include tunnelling.", "By the fitted force constants, the lowest optical mode at Γ is 142 cm⁻¹, with 100% of its kinetic energy on O (52% on O2 and 48% on O1); and the lowest mode of the waves that double the cell, at the zone-boundary point q = (1, 0, 0), is 145 cm⁻¹, moving the atoms mostly along a, with 43% of its kinetic energy on Ge, 38% on Mn and 19% on O (13% on O1). A mode can be low because its atoms are heavy, so these shares needn't show which atom is held most loosely.", "A separate calculation of its harmonic spectrum, by frozen waves, found no imaginary mode at its own wavevectors."]}, "run_times": {"this_property": ["Drawing of randomly displaced supercells: 2 s on 4 vCPUs (AMD EPYC).", "r²SCAN+U single point, 80 runs (spin-polarised): from 10 s (48 atoms, 2×2×2 k-mesh) to 45 s (60 atoms, 3×3×3 k-mesh) on 16 vCPUs (AMD EPYC), summing to 25 min.", "PBEsol+U single point, 14 runs (12 atoms, spin-polarised): from 6 s (63 k-points, light settings) to 23 s (330 k-points) on 4 vCPUs (AMD EPYC), summing to 2.2 min.", "PBEsol+U search for the lowest filling of the orbitals, 2 runs (12 atoms, 45 k-points, spin-polarised, light settings): 5 to 6 s each on 4 vCPUs (AMD EPYC).", "PBEsol+U relaxation (12 atoms, 160 k-points, spin-polarised, 6 steps): 10 s on 16 vCPUs (AMD EPYC).", "PBEsol+U single point with band energies (12 atoms, 330 k-points, bands at 195 k-points, spin-polarised): 12 s on 16 vCPUs (AMD EPYC).", "PBEsol+U single point with band energies (12 atoms, 330 k-points, bands at 4 k-points, spin-polarised): 16 s on 4 vCPUs (AMD EPYC).", "PBEsol+U DFPT permittivity and Born charges with their ground state (12 atoms, 330 k-points, further k-points of its own for the field's response, spin-polarised): 2.1 min on 16 vCPUs (AMD EPYC).", "phono3py and FourPhonon, phonon Boltzmann transport with three-phonon scattering and randomly sampled four-phonon processes, after a fit of force constants to given forces (6 atoms, 1,666 three-phonon q-points): 2.5 min on 16 vCPUs (Intel Xeon).", "Together these used 8.2 vCPU-hours."]}}